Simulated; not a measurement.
{"formula": "Ti3SnN2", "space_group": "P6_3/mmc", "property": "optical response and colour of a metal", "method": {"name": "r²SCAN", "program": "dft", "known_error": "In our tests on 21 metals, its reflectance near 633 nm missed the measured one by 4 percentage points in the median, but by 19 to 28 in copper, TiN and AuAl₂, and in an earlier test by 38 in VN."}, "notes": ["The spectrum is that of independent particles, without local fields or spin–orbit coupling. The free electrons' damping isn't calculated, but taken as 0.1 eV. The transitions between bands are smeared by 0.1 eV, and their lifetimes, which would smooth peaks and dips, are left out.", "A reflectance is a flat surface's at normal incidence, and the colour is that of its mirror reflection in daylight. They and ε are means over polarisations. The film is free-standing and has that mean ε, and the sunlight is AM1.5G. The sphere is far smaller than the wavelength, and a value for a range is a mean over photon energy.", "The lowest plasmon is taken as the first energy at which ε₁ rises through zero with an ε₂ under 2, or under 5 if that zero is sharp. The strongest peak of energy loss can lie far higher. Over 8 eV ε₁ often grazes zero, so the plasmon can be many eV wide, and another zero could have counted. Its energy hasn't been tested against measurement."], "values": {"unscreened_plasma_energy_of_free_electrons_eV": 3.73, "least_unscreened_plasma_energy_over_polarisations_eV": 3.64, "polarisation_of_plasmon_and_onset": "none, as they are those of the mean ε", "lowest_plasmon_eV": 15.05, "interband_onset_eV": null, "reflectance_percent": {"450 nm": 50, "550 nm": 61, "633 nm": 63, "650 nm": 63}, "permittivity_at_633_nm": {"ε1": -7.9, "ε2": 21}, "interband_ε2": {"0.5 eV": 72, "0.75 eV": 68, "1 eV": 44, "1.25 eV": 54, "1.5 eV": 30, "2 eV": 21, "3 eV": 10, "5 eV": 9.5}, "plasmonic_quality_−ε1/ε2_at_633_nm": 0.37, "colour_CIELAB": {"L*": 82, "a*": -2, "b*": 9, "C*": 9}, "sunlight_absorbed_by_an_opaque_piece_percent": 36, "daylight_through_a_10_nm_film_percent": 24, "width_of_hyperbolic_range_eV": 0.0, "absorption_of_a_small_sphere_in_water_um2_per_um3": {"400 to 700 nm": 19, "700 to 1350 nm": 3.8}, "mean_interband_ε2_from_800_to_2500_nm": 54}, "structure": {"cell": {"a": 3.064, "c": 18.628}, "sites": [["Ti", "2a", 0, 0, 0], ["Ti", "4f", "1/3", "2/3", 0.1253], ["Sn", "2b", 0, 0, 0.25], ["N", "4f", "1/3", "2/3", 0.5658]], "relaxed_in": "r²SCAN", "starting_structure": "a calculated one, made by putting other elements into a structure from the Materials Project or the Crystallography Open Database and relaxing it with the learned potential PET-OMat"}, "ground_state": {"method": "r²SCAN", "program": "dft", "energy_above_hull_meV_per_atom": 33, "magnetic_order": "none"}, "notes_on_the_results": {"notes": ["The free electrons' plasma energy is 3.73 eV (3.8 across c and 3.6 along c). The mean ε₁ first rises through zero at 0.52 eV, but with an ε₂ of 82 that is too damped to count as a plasmon. The lowest zero that is sharp, or has little loss, is the plasmon at 15.05 eV.", "Up to 8 eV, the mean ε₂ of the transitions between bands has a local peak of 10 at 4.2 eV. It is already over 1 at 0.3 eV, the lowest energy that is looked at, so no onset is given. A clear window, in which it stays under 1 just above the plasmon, is looked for only where the plasmon lies under 5 eV.", "At 633 nm, depending on the polarisation, it reflects 62% across c and 65% along c, a contrast of 3 points.", "Between 0.5 and 5 eV, a small sphere of it in water absorbs with its most prominent peak at 3.44 eV, where its cross-section for each volume is 41 μm² per μm³ and ε is −0.94 + 5.6i. By 5 eV that cross-section has risen further, to 51. The sphere's plasmon needs ε₁ near −3.5 and a small ε₂.", "From 4.18 eV to 5.71 eV, ε₁ is negative for one polarisation and positive for another, and that is the widest of several such stretches. But to count as hyperbolic it has to be larger in size than ε₂ in both, and no such range is 0.05 eV wide. Within that stretch it comes nearest at 5.08 eV, where ε is −1.9 + 8.1i across c and 2.9 + 10i along c."]}, "run_times": {"this_property": ["r²SCAN single point with independent-particle optics (12 atoms, 588 k-points, 141 bands, k·p interpolation between the k-points): 77 s on 4 vCPUs (AMD EPYC)."]}}